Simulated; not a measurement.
{"formula": "NaCa2OsO6", "space_group": "P2_1/c", "property": "relaxed structure and formation energy", "method": {"name": "r²SCAN", "program": "dft", "known_error": "On oxides and halides in our tests, it missed measured formation enthalpies by 0.07 eV per atom and volumes by 1% on average. Its competing phases and elements may have used any of our builds. Put on one zero, their energies agreed within 0.13 meV per atom in nine of ten, but about one magnetic run in fifty ended in another state."}, "notes": ["A learned potential took the relaxation's first steps, and DFT finished it. No distortion of lower symmetry was looked for, except any that an order of spins or orbitals brings, so the crystal may be unstable against one.", "The values with spin–orbit coupling rest on a further run, with no atom moved and the spins started along c. All the others leave it out.", "The hull is built from a list of measured and predicted phases of these elements, in the same method. Most of those were relaxed by a learned potential and then loosely by DFT, which in a few left the potential's cell as it was.", "In our tests the cohesive energies of 22 transition metals missed by 0.4 eV per atom on average, and a compound carries its elements' errors in proportion.", "A label such as O1 counts that element's sites, in the structure's order.", "The formation energy is relative to bcc Na, fcc Ca, hcp Os and O₂ molecules.", "Our list of phases has no other structure of this formula, so none was compared.", "Without a U, r²SCAN can turn an insulating oxide or halide with moments into a metal.", "The magnetic orders were compared without spin–orbit coupling, which is strong on Os, and can change which is lowest.", "r²SCAN can give a metal moments that are too large, or that the real one lacks, and can choose the wrong order."], "caution": "Some of these results are doubtful; see the notes after them.", "structure": {"cell": {"a": 5.445, "b": 5.789, "c": 9.437, "beta": 123.55}, "sites": [["Na", "2a", 0, 0, 0], ["Ca", "4e", 0.2196, 0.0708, 0.7396], ["Os", "2d", 0.5, 0, 0.5], ["O", "4e", 0.1639, 0.1708, 0.4507], ["O", "4e", 0.2772, 0.7309, 0.4306], ["O", "4e", 0.3925, 0.052, 0.2741]], "relaxed_in": "r²SCAN", "before_relaxation": {"source": "a calculated one from the Alexandria database", "space_group": "P2_1/c", "cell": {"a": 5.518, "b": 5.864, "c": 9.613, "beta": 123.92}, "sites": [["Na", "2a", 0, 0, 0], ["Ca", "4e", 0.2198, 0.0676, 0.7411], ["Os", "2d", 0.5, 0, 0.5], ["O", "4e", 0.1667, 0.1728, 0.4499], ["O", "4e", 0.2664, 0.7305, 0.4241], ["O", "4e", 0.4003, 0.0569, 0.2781]]}}, "values": {"formation_energy_eV_per_atom": -2.177, "energy_above_hull_meV_per_atom": 0, "cohesive_energy_eV_per_atom": 5.22, "band_gap_eV": 0.0, "states_at_fermi_level_per_eV_per_atom": 0.16, "unenhanced_sommerfeld_coefficient_mJ_per_K2_per_mol_of_atoms": 0.37, "density_g_per_cm3": 5.22, "volume_Å3_per_atom": 12.4, "magnetic_order": "ferromagnetic", "kind_of_order_is_decided_in_this_method": false, "net_moment_μB_per_formula_unit": 1.0, "formation_energy_with_spin_orbit_eV_per_atom": -2.181, "band_gap_with_spin_orbit_eV": 0.0, "states_at_fermi_level_with_spin_orbit_per_eV_per_atom": 0.14, "dimensions_of_bonding": 3, "is_polar": false, "nearest_neighbours_Å": {"Os–O": 1.86, "Na–O": 2.26, "Ca–O": 2.3}, "neighbours": {"Na": "6 O (2 at 2.26, 2 at 2.29 and 2 at 2.36 Å) [NaO₆ octahedron, angles 84 to 96°]", "Ca": "8 O at 2.30 to 2.94 Å [1 more O at 3.34 Å]", "Os": "6 O (2 at 1.86 and 4 at 1.90 Å) [OsO₆ octahedron]", "O1": "1 Os at 1.90 Å, 1 Na at 2.26 Å and 3 Ca (1 at 2.32 and 2 at 2.64 Å)", "O2": "1 Os at 1.86 Å, 1 Na at 2.36 Å and 3 Ca (1 at 2.40, 1 at 2.53 and 1 at 2.94 Å)", "O3": "1 Os at 1.90 Å, 1 Na at 2.29 Å and 2 Ca at 2.30 and 2.33 Å"}, "shortest_distances_of_other_pairs_Å": {"Na–Ca": 3.12, "Ca–Os": 3.22, "Ca–Ca": 3.83, "Na–Os": 3.93}, "lowest_mixture_of_other_formulas": [{"formula": "Ca3OsO6", "space_group": "P2_1/c", "share_of_atoms": 0.5, "formation_energy_eV_per_atom": -2.506, "structure_is_by_analogy": true}, {"formula": "Na2CaOsO6", "space_group": "P2_1/c", "share_of_atoms": 0.5, "formation_energy_eV_per_atom": -1.806, "structure_is_from": "Alexandria"}], "energy_above_that_mixture_meV_per_atom": -21}, "notes_on_the_results": {"notes": ["The states at the Fermi level are averaged over about 0.1 eV. Its bands overlap so little that this average may be what gives it most of them, so they and the Sommerfeld coefficient are only rough.", "Through its 6 O, Na shares faces with 2 Ca, edges with 4 Ca, and corners with 2 Ca and 6 Os. Through its 8 O, Ca shares faces with 1 Na and 1 Os, edges with 2 Na, 4 Ca and 2 Os, and corners with 1 Na, 6 Ca and 1 Os. Through its 6 O, Os shares faces with 2 Ca, edges with 4 Ca, and corners with 6 Na and 2 Ca.", "The relaxed crystal is itself among the listed phases, one from Alexandria.", "The magnetic order is undecided, since the lowest states are too close to rank with confidence.", "Any gap is under 0.05 eV, as the valence and conduction bands touch or nearly do.", "With spin–orbit coupling any gap is at most 0.02 eV."]}, "run_times": {"relaxation_and_ground_state": ["The learned potential PET-MAD, first guess at the structure, which DFT may not use (20 atoms): 11 s on 4 vCPUs (AMD EPYC).", "r²SCAN single point, 3 runs (20 atoms, spin-polarised): from 30 s (36 k-points) to 2.0 min (400 k-points) on 4 vCPUs, summing to 4.4 min.", "r²SCAN relaxation (20 atoms, 160 k-points, spin-polarised, 9 steps): 43 s on 16 vCPUs (AMD EPYC).", "r²SCAN single point (20 atoms, 72 k-points, light settings): 21 s on 4 vCPUs (Intel Xeon).", "r²SCAN single point, 15 runs (spin-polarised): from 5 s (20 atoms, 90 k-points, light settings) to 3.5 min (40 atoms, 200 k-points) on 16 vCPUs, summing to 9.0 min.", "r²SCAN single point with band energies, 2 runs (20 atoms, 400 k-points, spin-polarised): 23 s (bands at 10 k-points) and 67 s (bands at 272 k-points) on 16 vCPUs (AMD EPYC).", "r²SCAN single point with band energies, 2 runs (20 atoms, 400 k-points, spin-polarised): 1.7 min (bands at 16 k-points) and 2.2 min (bands at 45 k-points) on 4 vCPUs (Intel Xeon 6975P-C).", "r²SCAN single point with density of states (20 atoms, 72 k-points, 576-point k-mesh for the density of states, spin-polarised): 4.3 min on 4 vCPUs (Intel Xeon).", "r²SCAN+SOC single point with density of states (20 atoms, 72 k-points, 576-point k-mesh for the density of states): 3.6 min on 16 vCPUs (AMD EPYC).", "r²SCAN+SOC single point with band energies (20 atoms, 72 k-points, bands at 21 k-points): 12 s on one H100 GPU.", "Together these used 4.8 vCPU-hours and 12 s of an H100."]}}